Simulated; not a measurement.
{"formula": "Ga2GeTe4", "space_group": "I-4", "property": "relaxed structure and formation energy", "method": {"name": "r²SCAN+rVV10", "program": "dft"}, "notes": ["A learned potential took the relaxation's first steps, and DFT finished it. No distortion of lower symmetry was looked for, except any that an order of spins or orbitals brings, so the crystal may be unstable against one.", "The values with spin–orbit coupling rest on a further run, with no atom moved. All the others leave it out.", "The hull is built from a list of measured and predicted phases of these elements, in the same method. Most of those were relaxed by a learned potential and then loosely by DFT, which in a few left the potential's cell as it was.", "A label such as Ga1 counts that element's sites, in the structure's order.", "The formation energy is relative to α-Ga, diamond Ge and trigonal Te.", "Our list of phases has no other structure of this formula, so none was compared."], "caution": "Some of these results are doubtful; see the notes after them.", "values": {"formation_energy_eV_per_atom": -0.183, "energy_above_hull_meV_per_atom": 109, "cohesive_energy_eV_per_atom": 3.06, "band_gap_eV": 0.28, "gap_is_direct": false, "least_direct_gap_eV": 1.29, "density_g_per_cm3": 5.2, "volume_Å3_per_atom": 32.96, "magnetic_order": "none", "formation_energy_with_spin_orbit_eV_per_atom": -0.177, "band_gap_with_spin_orbit_eV": 0.28, "least_direct_gap_with_spin_orbit_eV": 1.19, "dimensions_of_bonding": 3, "is_polar": false, "nearest_neighbours_Å": {"Ga–Te": 2.63, "Ge–Te": 2.91}, "neighbours": {"Ga1": "4 Te at 2.63 Å [GaTe₄ tetrahedron]", "Ga2": "4 Te at 2.64 Å [GaTe₄ tetrahedron, angles 102 to 125°]", "Ge": "4 Te at 2.91 Å [GeTe₄ tetrahedron, angles 107 to 115°]", "Te": "2 Ga at 2.63 and 2.64 Å (108° apart) and 1 Ge at 2.91 Å"}, "lowest_mixture_of_other_formulas": [{"formula": "Ga2Te3", "space_group": "Cc", "share_of_atoms": 0.714, "formation_energy_eV_per_atom": -0.382, "structure_is_from": "the Materials Project"}, {"formula": "GeTe", "space_group": "R-3m", "share_of_atoms": 0.286, "formation_energy_eV_per_atom": -0.069, "structure_is_from": "Alexandria"}], "energy_above_that_mixture_meV_per_atom": 109}, "structure": {"cell": {"a": 6.429, "c": 11.164}, "sites": [["Ga", "2a", 0, 0, 0], ["Ga", "2c", 0, 0.5, 0.25], ["Ge", "2b", 0, 0, 0.5], ["Te", "8g", 0.2245, 0.2378, 0.8591]], "relaxed_in": "r²SCAN+rVV10", "before_relaxation": {"source": "a calculated one from the Open Quantum Materials Database", "space_group": "I-4", "cell": {"a": 6.359, "c": 11.843}, "sites": [["Ga", "2a", 0, 0, 0], ["Ga", "2c", 0, 0.5, 0.25], ["Ge", "2b", 0, 0, 0.5], ["Te", "8g", 0.2224, 0.2417, 0.8603]]}}, "notes_on_the_results": {"notes": ["With a gap as narrow as this crystal's, r²SCAN+rVV10 can put the wrong valley lowest, as it does in Ge.", "In a separate calculation of its elastic constants at 0 K, a strain lowered the structure's energy, so it came out mechanically unstable. These values are for it undistorted.", "Through its 4 Te, each Ga shares corners with 4 Ga (Ga–Te–Ga 108°) and 4 Ge. Through its 4 Te, Ge shares corners with 8 Ga.", "No moments survive from a start with parallel spins.", "The band gap is indirect, from the zone-boundary point k = (0.5, 0, 0.5) to the zone-boundary point k = (0, 0, 1). The least direct gap lies at a point near k = (0.32, 0.32, 0). Here k is in the reciprocal axes of the conventional cell.", "In r²SCAN+rVV10, a gap as narrow as this crystal's is often half the real one, or less."], "on_the_method": {"known_error": "On compounds with a large volume per atom in our tests, it missed measured formation enthalpies by 0.06 eV per atom and volumes by 1.7% on average. Its competing phases and elements may have used any of our builds. Put on one zero, their energies agreed within 0.13 meV per atom in nine of ten, but about one magnetic run in fifty ended in another state."}}, "run_times": {"relaxation_and_ground_state": ["The learned potential PET-MAD, first guess at the structure, which DFT may not use (7 atoms): 12 s on 4 vCPUs (AMD EPYC).", "r²SCAN+rVV10 single point, 3 runs (7 atoms): from 8 s (4×4×4 k-mesh) to 17 s (200 k-points) on 4 vCPUs (AMD EPYC), summing to 34 s.", "r²SCAN+rVV10 relaxation (7 atoms, 75 k-points, 5 steps): 16 s on 4 vCPUs (AMD EPYC).", "r²SCAN+rVV10 single point with band energies (7 atoms, 5×5×5 k-mesh, bands at 88 k-points): 8 s on 16 vCPUs (AMD EPYC).", "r²SCAN+rVV10 single point with band energies (7 atoms, 5×5×5 k-mesh, bands at 34 k-points): 14 s on 4 vCPUs (AMD EPYC).", "r²SCAN+rVV10+SOC single point with band energies (7 atoms, 4×4×4 k-mesh, bands at 11 k-points): 10 s on 16 vCPUs (AMD EPYC).", "Together these used 9.9 vCPU-minutes."]}}